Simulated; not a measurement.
{"formula": "Ca2NH", "space_group": "Fd-3m", "property": "refractive index and optical absorption", "method": {"name": "r²SCAN by independent particles, moved to HSE06's gap, without excitons, local fields, phonons or spin–orbit coupling", "program": "dft", "known_error": "In our tests on 54 crystals with direct gaps over 1.2 eV, it missed the refractive index measured below the gap by 3% on average, while Abbe numbers were about a quarter too high, and absorption near the edge was often only half the measured."}, "notes": ["The onsets share the error of HSE06's gap. In our tests on 150 semiconductors to which it gave 1 to 4 eV, HSE06 missed the measured gap by 0.3 eV on average, and was up to about 1 eV too narrow in ionic ones.", "The remaining notes are on the crystal's structure and ground state.", "The gap in r²SCAN is typically 20 to 30% too narrow, by our tests."], "caution": "Some of these results are doubtful; see the notes after them.", "values": {"refractive_index_at_long_wavelengths": 2.17, "electronic_permittivity": 4.71, "refractive_index_at_589_nm": 2.31, "abbe_number": null, "onset_of_direct_absorption_at_1_per_μm_eV": 2.96, "onset_above_band_gap_eV": 0.52, "onset_of_direct_absorption_at_10_per_μm_eV": 3.53, "direct_absorption_at_589_nm_per_μm": 0, "efficiency_of_an_ideal_solar_cell_0.5_μm_thick_by_direct_absorption_percent": 4.7}, "structure": {"origin_choice": 2, "cell": {"a": 10.061}, "sites": [["Ca", "32e", 0.238, 0.238, 0.238], ["N", "16c", 0, 0, 0], ["H", "16d", 0.5, 0.5, 0.5]], "relaxed_in": "r²SCAN", "starting_structure": "a measured one, of the deuterated compound, from the Crystallography Open Database"}, "ground_state": {"method": "r²SCAN", "program": "dft", "energy_above_hull_meV_per_atom": 0, "magnetic_order": "none"}, "notes_on_the_results": {"notes": ["Every transition is moved up by 0.51 eV, which makes the least direct gap 2.47 eV, as in HSE06. The band gap in HSE06 is 2.44 eV, and without phonons nothing is absorbed between the two.", "The transition across r²SCAN's least direct gap, at Γ, is forbidden or nearly so: its Kane energy 2|p|²/m is under 0.01 eV. The first transition at that point whose mean Kane energy is 1 eV or more lies 1.08 eV higher.", "Direct absorption that is under 1 per μm, but can still matter in a thick piece, begins at the least direct gap of 2.47 eV.", "Up to 9 eV, the mean ε₂, smoothed, has peaks of 5.9 at 4.1 eV, 5.6 at 4.9 eV, 5.9 at 5.8 eV and 5.9 at 7.5 eV.", "The index rises by 0.1334 from 656 to 486 nm, for an Abbe number of 9.9, which doesn't count, since the crystal absorbs at or near those wavelengths.", "Sunlight (AM1.5G) offers 7.0 mA/cm² above the band gap of 2.44 eV, of which a film 500 nm thick on a mirror, with no reflection at its front, absorbs 2.4. With only the radiative loss of a perfect absorber with that gap, a film's efficiency would be 4.7%."]}, "run_times": {"this_property": ["HSE06 single point (16 atoms, 4×4×4 k-mesh): 10 s on 16 vCPUs (AMD EPYC).", "r²SCAN single point with independent-particle optics, 2 runs (16 atoms, 4×4×4 k-mesh): 9 s (1 k-point for the optics, 65 empty bands) and 47 s (93 empty bands) on 4 vCPUs (AMD EPYC).", "Together these used 6.4 vCPU-minutes."]}}